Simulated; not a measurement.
{"formula": "Na4Al3Ge3O12Br", "space_group": "P-43n", "property": "electronic permittivity and Born charges", "method": {"name": "HSE06 perturbation theory, with the ions held, on the structure from r²SCAN", "program": "dft", "known_error": "In our tests of HSE06 on 19 crystals without moments, the electronic permittivity was typically 2% from the measured one, and at worst 35% too low."}, "notes": ["The indices and the reflectance, at normal incidence, hold well below the gap and above the vibrations, and the polarisability is by Clausius and Mossotti's relation.", "Tensors have x along a and y in the plane of a and b, and a Born tensor is that of the atom at its site's listed position, with a row for each direction of the field.", "The structure's stability wasn't tested in HSE06.", "The remaining notes are on the crystal's structure and ground state.", "The gap in r²SCAN is typically 20 to 30% too narrow, by our tests."], "values": {"electronic_permittivity": 2.31, "refractive_index": 1.52, "principal_refractive_indices": [1.521, 1.521, 1.521], "birefringence": 0.0, "reflectance_below_the_gap": 0.043, "electronic_polarisability_Å3_per_formula_unit": 27.3, "electronic_permittivity_tensor": [[2.31, 0, 0], [0, 2.31, 0], [0, 0, 2.31]], "born_charges_e": [{"site": "Na", "mean": 1.05, "tensor": [[1.05, -0.01, 0.02], [0.02, 1.05, -0.01], [-0.01, 0.02, 1.05]]}, {"site": "Al", "mean": 2.65, "tensor": [[2.93, 0, 0], [0, 2.51, 0.35], [0, -0.35, 2.51]]}, {"site": "Ge", "mean": 3.07, "tensor": [[3.29, 0, 0], [0, 2.97, -0.18], [0, 0.18, 2.97]]}, {"site": "O", "mean": -1.7, "tensor": [[-1.32, 0.07, 0.05], [0.06, -1.93, -0.69], [-0.06, -0.66, -1.85]]}, {"site": "Br", "mean": -0.98}]}, "structure": {"cell": {"a": 9.091}, "sites": [["Na", "8e", 0.1807, 0.1807, 0.1807], ["Al", "6c", 0.25, 0.5, 0], ["Ge", "6d", 0.25, 0, 0.5], ["O", "24i", 0.0704, 0.3559, 0.6447], ["Br", "2a", 0, 0, 0]], "relaxed_in": "r²SCAN", "starting_structure": "a measured one from the Crystallography Open Database"}, "ground_state": {"method": "r²SCAN", "program": "dft", "energy_above_hull_meV_per_atom": 0, "magnetic_order": "none"}, "run_times": {"this_property": ["HSE06 single point (46 atoms, 4 k-points): 19 s on 16 vCPUs (Intel Xeon).", "HSE06 DFPT permittivity and Born charges with their ground state (46 atoms, 4 k-points, further k-points of its own for the field's response): 1.7 min on 32 vCPUs (Intel Xeon).", "Together these used 61 vCPU-minutes."]}}